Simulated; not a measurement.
{"property": "capture of carriers at a defect's level", "host": "silicon", "formula": "Si", "space_group": "Fd-3m", "defect": "Au on a site of Si next to an interstitial H", "symbol": "Au_Si–H_i", "level": "(-1/-2)", "series": ["Capture at the levels of Au_Si–H_i in silicon", "Capture at the (-1/-2) level of Au_Si in silicon, alone and with a neighbouring defect", "Capture at the (-1/-2) level of H_i in silicon, alone and with a neighbouring defect"], "method": "Every value is calculated by DFT, and not measured, in our plane-wave PAW DFT code. Each is under its method's name: the screened hybrid HSE06; DD-r²SCAN, which is r²SCAN with a share of 1/ε∞ = 0.089 of unscreened exact exchange; the middle-range hybrid HISS; or plain r²SCAN, whose gap is too narrow. The cell has 216 sites, on r²SCAN's lattice, with a shifted 2×2×2 k-mesh and smooth cutoffs centred on 480 eV (HSE06 and HISS) and 510 eV (DD-r²SCAN and r²SCAN). Each charge's start came from a search of many sites, shapes and spins in r²SCAN and HSE06, on an earlier build. HSE06 relaxed those starts. To find two states that a downhill path joins, one charge's structure is then given the other charge and relaxed. Each method relaxed both states at those spins, and followed each along the line through the minima, with closed shells kept unpolarised. Lower electronic states were searched for at both minima's structures, and not at the other points. The points take a looser SCF tolerance than the default, which moved a test's energy by under 0.2 meV. Where the carrier leaves its orbital on the defect, the difference of the two curves is extended as a straight line. Levels have Kumagai and Oba's correction (Phys. Rev. B 89, 195205), and count from that method's own band edges. Cross-sections follow Alkauskas, Yan and Van de Walle (Phys. Rev. B 90, 075202), on each method's anharmonic curves. All take HSE06's electron–phonon coupling with the bands within 26 meV of the edge, uncorrected for the cell's charge, and a point charge's Sommerfeld factor at HSE06's harmonic mean mass. That analysis is by our own code. There is no spin–orbit coupling, dispersion term, vibrational entropy or narrowing of the gap by vibrations.", "lab_check": {"result": "This kind missed most of the marks that were set before it was compared with measurements. Only its levels passed. The figures are HSE06's, mostly for Si, Ge and GaN, and no gate oxide or silicon nitride was checked.", "levels": "Passed in HSE06 and DD-r²SCAN, and missed in the other two. 55 of 57 were found, and missed by 0.13 eV on average (10% of the gap), and by up to 0.67. DD-r²SCAN's missed by 0.13, HISS's by 0.18 and r²SCAN's by 0.28. Differences within a host missed by 0.14 eV, which is 90% of their mean size, though those over 0.2 eV had the right sign in 93% of pairs. The only three in oxides (Ga₂O₃ and ZnO) were all about 0.4 eV too shallow (34 to 71% of their depth). HSE06's gaps of GaN and AlN are 8% too narrow, and the other hybrids' 5 to 16% too wide. Oxides' gaps may be further off.", "relaxation_energies": "Missed. 20 were too large by 0.17 eV on average (53% of the measured mean), as an offset and not a factor, and the other hybrids' were larger still. In GaN about 0.07 eV of that comes from how the measured ones are defined. Changes within a host were good to 28%, and those over 0.1 eV had the right sign in 96% of pairs. Ten phonon energies were 37% too low, largely as they leave out the ions beyond the cell.", "light": "Missed. All 16 energies were too low, by 0.45 eV on average (17%; DD-r²SCAN's missed by 12% and HISS's by 11%) and by up to 1.3 in ZnO, though changes over 0.2 eV within a host all had the right sign. Ten widths in GaN were within 11% on average, but their order was unreliable.", "cross_sections": "Missed badly. 30 of 44 got a value. The 16 that release under three times their relaxation energy were off by a median factor of 10, and by up to 10⁵. The other 14 were off by a median factor of about 6,000, and by up to 10¹⁰ or more, nearly all too low, as were all 7 at attractive centres.", "barriers": "Missed. The cross-sections' own had a value for only 11, which missed by 0.02 eV on average, or as much as their size. Of the 16 classical barriers on the curves, 8 were under 0.1 eV, and the rest were 0.12 to 2.3 eV. So a high barrier or a small cross-section here doesn't show that the real capture is slow."}, "known_error": "A random sample, of 69 levels of 25 defects, was repeated in HSE06 in a cell about twice as large, at one k-point. In gaps over 2 eV the levels moved by 0.3% of the gap on average, the relaxation energies by 1.5% of their mean and the barriers by 5% of theirs. In narrower gaps those were 1.3%, 7% and 27%, the last mostly in a few cases. Cross-sections typically moved under twofold, but at worst by over 10⁵ (in Ge). By the later, fuller set of those repeats, about one in nine distances between the minima, and one in seven Huang–Rhys factors, moved by 10% or more. Searching 26 crossings in all coordinates changed their barriers by about 20% of their mean, and lowered 5 by over 0.1 eV. In a small cell, VASP's HSE06 repeated 172 sums of the two relaxation energies to 0.3% of their mean in the wider gaps, and to 0.5% in the narrower. In one more it ended in another electronic state, and was 55% higher. A barrier that rests on an extended curve is rough. Searching 61 defects again, with three times the random moves, found a lower state at 7 of their 183 stable charges (4%).", "definitions": "Q is the mass-weighted distance along the straight line from the higher charge's minimum (x = 0) to the lower's (x = 1). A charge's relaxation energy is its energy at the other's structure above its own minimum. Its phonon energy is from the cell's curvature along Q about that minimum, and its Huang–Rhys factor counts the phonons in its relaxation. A barrier on the curves is the least classical energy at which the two states meet, with the carrier at its band's edge. Tunnelling or a crossing off the line can make a real activation energy far lower, and a repulsive centre's field adds to it. Marcus's is (released − λ)²/4λ, for the mean relaxation energy λ, where the two are within twofold. A capture is inverted if it releases more than the final charge's relaxation energy. Light's energies are vertical ones, between the level and that band's edge. They're given where they lie in the gap and both charges keep the carrier on the defect, and don't show that it glows. A width is at half height, for a Gaussian. It takes one vibration along the line for all those in the cell, and so is narrower than they would give wherever soft and stiff ones both take part. A cross-section is for direct capture by many phonons alone, into one final structure, and is the coefficient over √(3kT/m), with the density-of-states mass. It leaves out capture through excited or hydrogen-like states, other vibrations, Auger capture and light, so a real one can be far larger. The carrier is taken to be in its band, though many oxides trap holes by themselves. A host's atom between the sites, with an empty site beside it, has sometimes just swung aside by about 1 Å, with its bonds whole. A small v is a vacancy.", "notes_with_values_in_HSE06_unless_they_name_another_method": ["Some of these results are doubtful; see the notes after them."], "band_gap_eV": {"HSE06": 1.14, "DD-r²SCAN": 1.15, "HISS": 1.42, "r²SCAN": 0.77}, "level_above_valence_band_eV": {"HSE06": 1.01, "DD-r²SCAN": 1.02, "HISS": 1.21, "r²SCAN": 0.82}, "distance_between_the_minima_u½Å": {"HSE06": 2.35, "DD-r²SCAN": 2.27, "HISS": 2.41, "r²SCAN": 2.12}, "longest_move_of_an_atom_Å": {"HSE06": 0.34, "DD-r²SCAN": 0.33, "HISS": 0.36, "r²SCAN": 0.29}, "states": [{"charge": -1, "net_spin_μB": 1, "structure_in_HSE06": "One Au lies on a 4-fold site of Si, with 1 H at 1.62 Å and 4 Si at 2.39 to 2.48 Å. One H lies between the sites, with 1 Au at 1.62 Å and 5 Si at 2.40 to 2.77 Å. Those two atoms are 1.62 Å apart.", "relaxation_energy_eV": {"HSE06": 0.14, "DD-r²SCAN": 0.14, "HISS": 0.16, "r²SCAN": 0.09}, "phonon_energy_meV": {"HSE06": 15, "DD-r²SCAN": 15, "HISS": 16, "r²SCAN": 15}, "Huang_Rhys_factor": {"HSE06": 9.3, "DD-r²SCAN": 8.9, "HISS": 10.0, "r²SCAN": 5.9}}, {"charge": -2, "net_spin_μB": 0, "structure_in_HSE06": "One Au lies on a 4-fold site of Si, with 1 H at 1.61 Å and 4 Si at 2.37 to 2.40 Å. One H lies between the sites, with 1 Au at 1.61 Å and 6 Si at 2.52 to 2.64 Å. Those two atoms are 1.61 Å apart.", "relaxation_energy_eV": {"HSE06": 0.14, "DD-r²SCAN": 0.14, "HISS": 0.16, "r²SCAN": 0.12}, "phonon_energy_meV": {"HSE06": 16, "DD-r²SCAN": 16, "HISS": 16, "r²SCAN": 16}, "Huang_Rhys_factor": {"HSE06": 9.2, "DD-r²SCAN": 8.8, "HISS": 10.0, "r²SCAN": 7.6}}], "electron_capture": {"reaction": "Au_Si–H_i(-1) + e⁻ → Au_Si–H_i(-2)", "centre": "repulsive", "energy_released_eV": {"HSE06": 0.13, "DD-r²SCAN": 0.13, "HISS": 0.21, "r²SCAN": -0.05}, "barrier_on_the_curves_eV": {"HSE06": 0.0, "DD-r²SCAN": 0.0, "HISS": 0.0, "r²SCAN": 0.06}, "Marcus's_barrier_eV": {"HSE06": 0.0, "DD-r²SCAN": 0.0, "HISS": 0.0, "r²SCAN": 0.05}, "absorbed_light_that_frees_the_carrier_eV": {"HSE06": 0.27, "DD-r²SCAN": 0.27, "HISS": 0.37}, "doubts_on_the_cross_section": "The coupling was taken at a minimum beyond the stretch over which the curves follow one orbital, so it may be another orbital's.", "direct_multiphonon_cross_section_at_300_K_cm²": {"HSE06": 2.4e-17, "DD-r²SCAN": 2.4e-17, "HISS": 3.2e-17}, "its_range_among_the_hybrids_in_decades": 0.1, "in_HSE06": {"coupling_eV_per_u½Å": 0.0038, "coupling_taken_at": "Au_Si–H_i(-2)", "Sommerfeld_factor_at_300_K": 0.034, "coefficient_at_300_K_cm³_per_s": 4.9e-10, "cross_section_cm²": {"150 K": 1.3e-17, "450 K": 2.9e-17}, "its_activation_energy_near_300_K_eV": 0.02}}, "hole_capture": {"reaction": "Au_Si–H_i(-2) + h⁺ → Au_Si–H_i(-1)", "centre": "attractive", "energy_released_eV": {"HSE06": 1.01, "DD-r²SCAN": 1.02, "HISS": 1.21, "r²SCAN": 0.82}, "barrier_rests_on_an_extended_curve_in": "HSE06, DD-r²SCAN and HISS", "barrier_on_the_curves_eV": {"HSE06": 2.05, "DD-r²SCAN": 2.32, "HISS": "over 2.5", "r²SCAN": "not found, as too few points count"}, "Marcus's_barrier_eV": {"HSE06": 1.35, "DD-r²SCAN": 1.42, "HISS": 1.71, "r²SCAN": 1.24}, "emitted_light_eV": {"HSE06": 0.87, "DD-r²SCAN": 0.88, "HISS": 1.05, "r²SCAN": 0.73}, "its_width_at_0_K_eV": {"DD-r²SCAN": 0.1, "HISS": 0.11, "r²SCAN": 0.05}, "absorbed_light_that_frees_the_carrier_eV": {"HISS": 1.38}, "doubts_on_the_cross_section": "In HSE06 the capture releases over three times its relaxation energy, where one vibration gives far too little, and other routes usually take over. An attractive centre often captures much faster through its hydrogen-like states.", "direct_multiphonon_cross_section_at_300_K_cm²": {"HSE06": "under 1e-24", "DD-r²SCAN": "under 1e-24", "HISS": "under 1e-24"}, "in_HSE06": {"coupling_eV_per_u½Å": 0.022, "coupling_taken_at": "Au_Si–H_i(-1)", "Sommerfeld_factor_at_300_K": 14.0}}, "agreement_between_methods": {"the_level_lies": {"in the gap's upper half": "HSE06, DD-r²SCAN and HISS", "outside the gap": "r²SCAN"}, "the_lower_barrier_on_the_curves_is": {"the electron's": "HSE06, DD-r²SCAN and HISS"}, "the_electron's_capture_is": {"not inverted": "HSE06, DD-r²SCAN and r²SCAN", "inverted": "HISS"}, "the_hole's_capture_is": {"inverted": "HSE06, DD-r²SCAN, HISS and r²SCAN"}, "range_of_λ_among_the_hybrids_as_percent_of_its_mean": 17}, "atoms_in_HSE06": {"orbital_that_takes_the_carrier": "By Löwdin's projections at x = 0.5 and one k-point, which can make like atoms differ, it has 34% on Si4 (mostly p), 10% on Au1 (mostly d), 7% on Si3 (mostly p) and 6% on Si2 (mostly p), and 10% on the half of the atoms that is furthest from the defect.", "bonds_and_near_distances_that_change_most_Å_from_-1_to_-2": ["Si4–Au1 2.480 → 2.399", "Si3–Si9 2.350 → 2.320", "Si10–Si2 2.350 → 2.320", "Si13–Si11 2.360 → 2.338", "Si14–Si12 2.360 → 2.338", "Si11–Si4 2.339 → 2.320"], "columns": "atom | place at x = 0, in Å from the defect's middle | move to x = 1, in Å | moments at x = 0 and 1, in μB", "nearest_atoms": ["H1 | 0.42 -0.42 0.55 | 0.17 -0.17 -0.25 | 0.00 0.00", "Au1 | -0.42 0.42 -0.55 | 0.07 -0.07 -0.07 | 0.19 0.00", "Si1 | -1.74 1.74 -2.04 | 0.02 -0.02 0.04 | 0.02 0.00", "Si2 | -1.89 -1.06 0.65 | 0.01 0.10 0.02 | 0.04 0.00", "Si3 | 1.06 1.89 0.65 | -0.10 -0.01 0.02 | 0.04 0.00", "Si4 | 0.95 -0.95 -2.11 | 0.01 -0.01 -0.05 | 0.23 0.00", "Si5 | -0.49 -2.33 2.03 | -0.01 0.04 -0.02 | 0.00 0.00", "Si6 | 2.33 0.49 2.03 | -0.04 0.01 -0.02 | 0.00 0.00", "Si7 | 0.92 -0.92 3.33 | -0.01 0.01 0.00 | 0.00 0.00", "Si8 | 2.28 -2.28 -0.71 | 0.01 -0.01 -0.06 | 0.03 0.00", "Si9 | -0.40 3.16 2.00 | -0.01 0.03 0.04 | 0.03 0.00", "Si10 | -3.16 0.40 2.00 | -0.03 0.01 0.04 | 0.03 0.00", "Si11 | -0.44 -2.29 -3.43 | 0.03 -0.02 -0.03 | 0.03 0.00", "Si12 | 2.29 0.44 -3.43 | 0.02 -0.03 -0.03 | 0.03 0.00", "Si13 | 0.93 -3.66 -4.79 | 0.00 -0.02 -0.02 | 0.03 0.00", "Si14 | 3.66 -0.92 -4.79 | 0.02 0.00 -0.02 | 0.03 0.00"]}, "curves_in_HSE06": {"columns": "x | Q in u½Å | the cell's energy in eV above its own minimum, of Au_Si–H_i(-1) | of Au_Si–H_i(-2). Brackets mark a point that the curve leaves out, as one charge's electrons are changing their state there or before it, and a dash one that wasn't obtained.", "points": ["-3.54 | -8.31 | 2.298 | –", "-2.65 | -6.23 | 1.253 | (1.794)", "-1.77 | -4.16 | 0.526 | 1.015", "-0.88 | -2.08 | 0.123 | 0.477", "0.00 | 0.00 | 0.000 | 0.142", "0.25 | 0.59 | 0.009 | 0.082", "0.50 | 1.17 | 0.036 | 0.037", "0.75 | 1.76 | 0.080 | 0.010", "1.00 | 2.35 | (0.139) | 0.000", "1.88 | 4.43 | (0.230) | 0.139", "2.77 | 6.51 | – | 0.614", "3.59 | 8.43 | – | 1.425", "4.39 | 10.33 | – | 2.621"]}, "host_crystal": {"primitive_cell_Å": ["0.0000 2.7221 -2.7221", "-2.7221 -2.7221 0.0000", "0.0000 2.7221 2.7221"], "supercell_matrix": [[-3, -6, -3], [-3, 0, 3], [-3, 0, -3]], "nearest_image_Å": 16.3, "means_over_directions_in_HSE06": {"optical_permittivity": 11.22, "static_permittivity": 11.2}, "masses_of_one_band_and_valley_in_HSE06": {"electron": {"density_of_states": 0.32, "harmonic_mean": 0.26}, "hole": {"density_of_states": 0.57, "harmonic_mean": 0.22}}}, "notes_on_the_results": {"notes_with_values_in_HSE06_unless_they_name_another_method": ["In HSE06 the carrier changes its orbital on the defect between the minima. The curves keep to one orbital, so barriers beyond that change are less sure.", "In r²SCAN the level lies outside the gap, so one of the two charges would give up its carrier to a band.", "In r²SCAN a second electron changes its orbital between the two states, so a real capture probably passes through an excited state."]}, "run_times": ["HSE06 relaxation and search for lower electronic states in our DFT code, 2 runs (217 atoms): 46 to 99 s each on one H200.", "HSE06 relaxation and search for lower electronic states in our DFT code (217 atoms): 47 s on one H100.", "HSE06 in our DFT code: both charges' relaxations, the points of both curves, and the searches for lower electronic states (217 atoms): 517 s on one H200.", "HSE06 relaxation of the perfect supercell, and band edges in the primitive cell, in our DFT code (216 atoms): 28 s on one H200.", "HSE06 electron–phonon couplings with the band edges in our DFT code (217 atoms): 506 s on one H200.", "DD-r²SCAN in our DFT code: both charges' relaxations, the points of both curves, and the searches for lower electronic states (217 atoms): 622 s on one H200.", "DD-r²SCAN relaxation of the perfect supercell, and band edges in the primitive cell, in our DFT code (216 atoms): 21 s on one H200.", "HISS in our DFT code: both charges' relaxations, the points of both curves, and the searches for lower electronic states (217 atoms): 639 s on one H200.", "HISS relaxation of the perfect supercell, and band edges in the primitive cell, in our DFT code (216 atoms): 29 s on one H200.", "r²SCAN in our DFT code: both charges' relaxations, the points of both curves, and the searches for lower electronic states (217 atoms): 2,118 s on 32 vCPUs (AMD EPYC).", "r²SCAN relaxation of the perfect supercell, and band edges in the primitive cell, in our DFT code (216 atoms): 48 s on 32 vCPUs (AMD EPYC)."]}